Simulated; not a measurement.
{"formula": "Tl2CS3", "space_group": "C2/c", "property": "Seebeck coefficient against doping and temperature", "of": {"carriers": "electrons"}, "method": {"name": "Boltzmann equation at a constant relaxation time, on r²SCAN's bands with spin–orbit coupling and without rVV10", "program": "The DFT code and BoltzTraP2 26.3.1", "known_error": "In our only tests with gaps over 1 eV in r²SCAN, on three oxides and TiCoSb, whose gaps reach 2.2 eV, it fell short of all 14 measured coefficients, typically by a third."}, "notes": ["BoltzTraP2 interpolated the bands from 387 k-points that symmetry leaves distinct, and misses further points near the edges by about 2 meV.", "Each mass is that of one parabolic band with as many electrons and the same conductivity or Seebeck coefficient.", "The values without an axis are for grains of all orientations side by side. In so low a symmetry the axes are the conductivity's principal ones, which are found anew at each doping and temperature.", "While one sign of carrier conducts, the coefficient depends on how the relaxation time changes with energy, and not on its length. The second set of values has scattering in proportion to the density of states, which in doped crystals missed measurements by more, nearly always falling short, and sometimes had the wrong sign.", "The highest power factor is sought among the dopings of 10¹⁷ to 10²¹ per cm³ that give the coefficient the carriers' own sign, and leave the Fermi level within 0.5 eV of the gap.", "Doping only moves the Fermi level in the static crystal's bands, which is crude at 10²¹ per cm³. Phonon drag and polarons are left out, and whether the crystal can be so doped or so heated isn't calculated.", "The remaining notes are on the crystal's structure and ground state.", "The gap in r²SCAN+rVV10 is typically 20 to 30% too narrow, by our tests."], "caution": "Some of these results are doubtful; see the notes after them.", "structure": {"cell": {"a": 11.363, "b": 6.228, "c": 9.117, "beta": 118.25}, "sites": [["Tl", "8f", 0.1614, 0.3239, 0.1299], ["C", "4e", 0, 0.9544, 0.25], ["S", "4e", 0, 0.6782, 0.25], ["S", "8f", 0.1127, 0.0936, 0.4212]], "relaxed_in": "r²SCAN+rVV10", "starting_structure": "a calculated one from the Materials Project"}, "values": {"net_doping_per_cm3": [1e+18, 1e+19, 1e+20, 1e+21], "seebeck_coefficient_microvolt_per_K": {"300 K": [-576, -379, -193, -65], "600 K": [-674, -476, -282, -110], "900 K": [-722, -525, -328, -140]}, "seebeck_coefficient_with_scattering_by_density_of_states_microvolt_per_K": {"300 K": [-511, -314, -132, -9], "600 K": [-604, -406, -213, -52], "900 K": [-661, -463, -267, -91]}, "seebeck_coefficient_by_axis_microvolt_per_K": {"best conducting": {"300 K": [-579, -382, -197, -70], "600 K": [-682, -484, -290, -121], "900 K": [-735, -537, -341, -155]}, "second": {"300 K": [-572, -375, -188, -55], "600 K": [-663, -465, -270, -94], "900 K": [-706, -509, -312, -122]}, "third": {"300 K": [-578, -380, -195, -69], "600 K": [-677, -479, -285, -110], "900 K": [-721, -524, -326, -135]}}, "conductivity_over_relaxation_time_1e18_per_ohm_m_s": {"300 K": [0.036, 0.36, 3.5, 25], "600 K": [0.028, 0.28, 2.7, 21], "900 K": [0.021, 0.21, 2.1, 17]}, "conductivity_over_relaxation_time_by_axis_1e18_per_ohm_m_s": {"best conducting": {"300 K": [0.044, 0.44, 4.2, 32], "600 K": [0.035, 0.35, 3.4, 28], "900 K": [0.028, 0.28, 2.8, 24]}, "second": {"300 K": [0.04, 0.4, 3.8, 24], "600 K": [0.029, 0.29, 2.8, 20], "900 K": [0.021, 0.21, 2.0, 16]}, "third": {"300 K": [0.025, 0.25, 2.4, 17], "600 K": [0.019, 0.19, 1.9, 15], "900 K": [0.015, 0.15, 1.5, 12]}}, "undoped_seebeck_coefficient_microvolt_per_K": {"900 K": -290}, "undoped_seebeck_coefficient_with_scattering_by_density_of_states_microvolt_per_K": {"900 K": -663}, "undoped_seebeck_coefficient_by_axis_microvolt_per_K": {"best conducting": {"900 K": -418}, "second": {"900 K": -102}, "third": {"900 K": -374}}, "undoped_conductivity_over_relaxation_time_1e18_per_ohm_m_s": {"900 K": 0.00076}, "undoped_conductivity_over_relaxation_time_by_axis_1e18_per_ohm_m_s": {"best conducting": {"900 K": 0.0009}, "second": {"900 K": 0.00085}, "third": {"900 K": 0.00054}}, "undoped_carriers_of_each_sign_per_cm3": {"900 K": 2.3e+16}, "fermi_level_above_the_conduction_band_bottom_eV": {"300 K": [-0.11, -0.05, 0.02, 0.15], "600 K": [-0.28, -0.16, -0.04, 0.12], "900 K": [-0.48, -0.3, -0.12, 0.09]}, "conductivity_mass_in_electron_masses": {"300 K": [0.78, 0.78, 0.81, 1.1], "600 K": [1.0, 1.0, 1.0, 1.4], "900 K": [1.3, 1.3, 1.3, 1.6]}, "seebeck_mass_in_electron_masses": {"300 K": [1.9, 1.9, 1.9, 2.2], "600 K": [2.0, 2.0, 2.0, 2.0], "900 K": [2.0, 2.0, 2.0, 1.9]}, "highest_power_factor_over_relaxation_time_1e10_W_per_m_K2_s": {"300 K": 14, "600 K": 29, "900 K": 36}, "doping_at_that_power_factor_per_cm3": {"300 K": 2e+20, "600 K": 4e+20, "900 K": 6e+20}, "seebeck_coefficient_at_that_power_factor_microvolt_per_K": {"300 K": -134, "600 K": -166, "900 K": -182}, "gap_of_these_bands_eV": 1.63}, "ground_state": {"method": "r²SCAN+rVV10", "program": "dft", "energy_above_hull_meV_per_atom": 90, "magnetic_order": "none"}, "notes_on_the_results": {"notes": ["The bands have a gap of 1.63 eV, against a gap of 1.69 eV without spin–orbit coupling.", "Within 0.3 eV of their bottom, the conduction bands have minima at a point near k = (0.49, 0.26, −0.5) (4 valleys). Here k is in the reciprocal axes of the conventional cell. Valleys with a barrier of under 15 meV between them count as one.", "The undoped values hang on the gap, and the coefficient above all on the assumption that electrons and holes have the same relaxation time. At 900 K they hold only for a perfect crystal, since a real one's defects can outnumber so few carriers. At 900 K the coefficient can be tens of μV/K off, since the sums count no state over 18 kT from the Fermi level. At 300 and 600 K the gap is too wide for the sums to give them.", "The remaining notes are on the crystal's structure and ground state.", "The crystal's relaxation moved far from the starting structure."]}, "run_times": {"this_property": ["r²SCAN single point, 2 runs (12 atoms): 8 s (32 k-points) and 16 s (144 k-points) on 4 vCPUs (AMD EPYC).", "r²SCAN single point with band energies (12 atoms, 32 k-points, bands at 88 k-points): 7 s on 16 vCPUs (AMD EPYC).", "r²SCAN single point with band energies, 2 runs (12 atoms, 32 k-points): 12 s (bands at 30 k-points) and 14 s (bands at 54 k-points) on 4 vCPUs (AMD EPYC).", "r²SCAN+SOC single point with band energies, 3 runs (12 atoms, 32 k-points): from 25 s (bands at 44 k-points) to 1.7 min (bands at 270 k-points) on 16 vCPUs (Intel Xeon), summing to 2.7 min.", "BoltzTraP2, band interpolation and Boltzmann transport (12 atoms, 10 bands, 387 irreducible k-points): 5 s on 4 vCPUs (AMD EPYC).", "BoltzTraP2, band interpolation and search for valleys (12 atoms, 10 bands, 387 irreducible k-points): 3 s on 4 vCPUs (AMD EPYC).", "Together these used 49 vCPU-minutes."]}}